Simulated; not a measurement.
{"material": "amorphous Mg₀.₅Si₀.₅O₀.₉₁N₀.₃₉ on GaN", "family": "amorphous insulators on GaN and silicon carbide", "design": {"channel": "GaN", "host": "Mg", "guest": "Si", "share": 0.5, "nitrogen": 0.3}, "what": "one periodic stack of amorphous Mg₀.₅Si₀.₅O₀.₉₁N₀.₃₉ and GaN(0001), with two interfaces", "formula": "Ga120Mg30H18N146O60Si30", "method": "Quenched from the melt with the learned potential PET-MAD, and partly relaxed in r²SCAN with the channel's inner planes held. The barriers use this stack's line-up, HSE06 edges for the channel, and dielectric-dependent PBE0 edges for the vibrating glass. The channel is two mirrored halves, whose backs are capped with hydrogen and face each other across a gap.", "check_against_measurements": {"summary": "Barriers for holes were compared with 18 photoemission values from three groups, mostly of simple oxides on GaN. A change of insulator within one group's values was 0.63 eV off, against 1.03 eV for predicting no change, but among the metal oxides alone it was hardly better than predicting no change. Barriers for electrons failed the same check (1.6 eV off, no better than no change), and oxynitrides, the interface's own dipole and the other properties are unchecked.", "properties": {"barrier for holes": {"bar": "missed, with an error in a change of 0.63 eV, where 0.5 was allowed and predicting no change gives 1.03", "least_change_taken_as_resolved": "0.65 eV"}}, "failed": {"barrier for electrons": "an error in a change of 1.63 eV, against a bar of 0.50 and 1.60 for predicting no change"}}, "known_limit": "Against 12 measured cases on GaN and SiC, ten of this method's conduction edges were within about 0.8 eV, as often high as low. MgO's was about 3 eV too low, and that of an oxide of Al and Ti 1.5 eV too high. So a change in the barrier for electrons between insulators was no better than predicting none.", "caveats": ["By our own rule, a cell is partly crystallised if its cations' strongest Bragg peak is over half a perfect crystal's. Glassy ones have 0.15 to 0.4 of it, and some lie between.", "The hybrid's gaps of these glasses can miss those of real films by about 2 eV either way. Silica's is 9.9 eV against a measured 8.9 (Afanas'ev and Stesmans, 2000), and MgO's barriers on GaN are 2.3 eV for holes and 0.1 for electrons, against a measured 1.2 and 2.8 (Supardan and colleagues, 2019)."], "why_null": "On GaN, this method put the conduction edge about 3 eV too low for MgO, and 1.5 eV too high for an oxide of Al and Ti, so it gives no barrier for electrons for insulators like those.", "against_photoemission": "This very pair wasn't compared. In the check's MgO on GaN, the insulator's conduction edge over the channel's valence edge is 2.91 eV below one group's measured value, and the barrier for holes is 1.12 eV above one group's measured value. In the check's SiO₂ on GaN, the barrier for holes is within 0.1 eV of the median of 2 series of measurements (whose values span 1.2 eV). Nitrogen moves the valence edge, and this design may miss by another amount.", "quench_ps": 13.8, "partly_crystallised": false, "strongest_bragg_peak_of_the_cations": 0.166, "barriers_ev": {"electrons": null, "holes": -0.154}, "r2scan_gap_at_one_k_point_ev": 0.982, "largest_force_left_ev_angstrom": 0.08, "structure_from_learned_potential": {"lattice_angstrom": [[9.567, 5.524, 0.0], [-9.567, 5.524, 0.0], [0.0, 0.0, 47.724]], "sites_fractional": [["Ga", 0.0013, 0.4986, 0.5865], ["Ga", 0.1645, 0.8301, 0.5876], ["Ga", 0.9979, 0.993, 0.5876], ["Ga", 0.1663, 0.3334, 0.5896], ["Ga", 0.3311, 0.6651, 0.5853], ["Ga", 0.3386, 0.1695, 0.5873], ["Ga", 0.5007, 0.4949, 0.5854], ["Ga", 0.6559, 0.8237, 0.5856], ["Ga", 0.4977, 0.9962, 0.5899], ["Ga", 0.667, 0.3267, 0.5866], ["Ga", 0.8308, 0.6626, 0.5879], ["Ga", 0.8347, 0.1643, 0.5901], ["N", 0.1635, 0.6656, 0.5727], ["N", 0.3315, 0.9983, 0.5754], ["N", 0.1659, 0.1631, 0.5762], ["N", 0.3333, 0.4965, 0.5744], ["N", 0.4978, 0.833, 0.5727], ["N", 0.5022, 0.3294, 0.5726], ["N", 0.6668, 0.6639, 0.5738], ["N", 0.8311, 0.995, 0.5751], ["N", 0.6675, 0.1604, 0.575], ["N", 0.8322, 0.4971, 0.5751], ["N", 0.9978, 0.8288, 0.5743], ["N", 0.9977, 0.3292, 0.5749], ["Ga", 0.1662, 0.6669, 0.5326], ["Ga", 0.3336, 0.9997, 0.5339], ["Ga", 0.1669, 0.1665, 0.5341], ["Ga", 0.3329, 0.4992, 0.5333], ["Ga", 0.4997, 0.8341, 0.5326], ["Ga", 0.5003, 0.3324, 0.5325], ["Ga", 0.6672, 0.6666, 0.5329], ["Ga", 0.8331, 0.0, 0.5336], ["Ga", 0.6668, 0.165, 0.5339], ["Ga", 0.8333, 0.4997, 0.5335], ["Ga", 0.0, 0.8328, 0.5333], ["Ga", 0.9995, 0.3323, 0.5338], ["N", 0.0, 0.5, 0.5201], ["N", 0.1667, 0.8333, 0.5201], ["N", 0.0, 0.0, 0.5201], ["N", 0.1667, 0.3333, 0.5201], ["N", 0.3333, 0.6667, 0.5201], ["N", 0.3333, 0.1667, 0.5201], ["N", 0.5, 0.5, 0.5201], ["N", 0.6667, 0.8333, 0.5201], ["N", 0.5, 0.0, 0.5201], ["N", 0.6667, 0.3333, 0.5201], ["N", 0.8333, 0.6667, 0.5201], ["N", 0.8333, 0.1667, 0.5201], ["Ga", 0.0, 0.5, 0.4791], ["Ga", 0.1667, 0.8333, 0.4791], ["Ga", 0.0, 0.0, 0.4791], ["Ga", 0.1667, 0.3333, 0.4791], ["Ga", 0.3333, 0.6667, 0.4791], ["Ga", 0.3333, 0.1667, 0.4791], ["Ga", 0.5, 0.5, 0.4791], ["Ga", 0.6667, 0.8333, 0.4791], ["Ga", 0.5, 0.0, 0.4791], ["Ga", 0.6667, 0.3333, 0.4791], ["Ga", 0.8333, 0.6667, 0.4791], ["Ga", 0.8333, 0.1667, 0.4791], ["N", 0.1667, 0.6667, 0.4657], ["N", 0.3333, 1.0, 0.4657], ["N", 0.1667, 0.1667, 0.4657], ["N", 0.3333, 0.5, 0.4657], ["N", 0.5, 0.8333, 0.4657], ["N", 0.5, 0.3333, 0.4657], ["N", 0.6667, 0.6667, 0.4657], ["N", 0.8333, 1.0, 0.4657], ["N", 0.6667, 0.1667, 0.4657], ["N", 0.8333, 0.5, 0.4657], ["N", 0.0, 0.8333, 0.4657], ["N", 1.0, 0.3333, 0.4657], ["Ga", 0.1667, 0.6667, 0.4247], ["Ga", 0.3333, 1.0, 0.4247], ["Ga", 0.1667, 0.1667, 0.4247], ["Ga", 0.3333, 0.5, 0.4247], ["Ga", 0.5, 0.8333, 0.4247], ["Ga", 0.5, 0.3333, 0.4247], ["Ga", 0.6667, 0.6667, 0.4247], ["Ga", 0.8333, 1.0, 0.4247], ["Ga", 0.6667, 0.1667, 0.4247], ["Ga", 0.8333, 0.5, 0.4247], ["Ga", 0.0, 0.8333, 0.4247], ["Ga", 1.0, 0.3333, 0.4247], ["N", 0.0, 0.5, 0.4112], ["N", 0.1667, 0.8333, 0.4112], ["N", 0.0, 0.0, 0.4112], ["N", 0.1667, 0.3333, 0.4112], ["N", 0.3333, 0.6667, 0.4112], ["N", 0.3333, 0.1667, 0.4112], ["N", 0.5, 0.5, 0.4112], ["N", 0.6667, 0.8333, 0.4112], ["N", 0.5, 0.0, 0.4112], ["N", 0.6667, 0.3333, 0.4112], ["N", 0.8333, 0.6667, 0.4112], ["N", 0.8333, 0.1667, 0.4112], ["Ga", 0.0, 0.5, 0.3702], ["Ga", 0.1667, 0.8333, 0.3702], ["Ga", 0.0, 0.0, 0.3702], ["Ga", 0.1667, 0.3333, 0.3702], ["Ga", 0.3333, 0.6667, 0.3702], ["Ga", 0.3333, 0.1667, 0.3702], ["Ga", 0.5, 0.5, 0.3702], ["Ga", 0.6667, 0.8333, 0.3702], ["Ga", 0.5, 0.0, 0.3702], ["Ga", 0.6667, 0.3333, 0.3702], ["Ga", 0.8333, 0.6667, 0.3702], ["Ga", 0.8333, 0.1667, 0.3702], ["N", 0.1667, 0.6667, 0.3568], ["N", 0.3333, 1.0, 0.3568], ["N", 0.1667, 0.1667, 0.3568], ["N", 0.3333, 0.5, 0.3568], ["N", 0.5, 0.8333, 0.3568], ["N", 0.5, 0.3333, 0.3568], ["N", 0.6667, 0.6667, 0.3568], ["N", 0.8333, 1.0, 0.3568], ["N", 0.6667, 0.1667, 0.3568], ["N", 0.8333, 0.5, 0.3568], ["N", 0.0, 0.8333, 0.3568], ["N", 1.0, 0.3333, 0.3568], ["H", 0.3333, 1.0, 0.3354], ["H", 0.1667, 0.1667, 0.3354], ["H", 0.3333, 0.5, 0.3354], ["H", 0.5, 0.8333, 0.3354], ["H", 0.6667, 0.6667, 0.3354], ["H", 0.6667, 0.1667, 0.3354], ["H", 0.8333, 0.5, 0.3354], ["H", 0.0, 0.8333, 0.3354], ["H", 1.0, 0.3333, 0.3354], ["Ga", 0.0017, 0.4989, 0.9995], ["Ga", 0.1723, 0.8407, 0.9989], ["Ga", 0.0011, 0.0055, 0.0013], ["Ga", 0.1649, 0.3324, 0.0018], ["Ga", 0.3424, 0.6727, 0.9987], ["Ga", 0.3358, 0.1709, 0.9983], ["Ga", 0.5075, 0.5094, 0.9995], ["Ga", 0.6681, 0.838, 0.0029], ["Ga", 0.5038, 0.0035, 0.9982], ["Ga", 0.6687, 0.3368, 0.0071], ["Ga", 0.8385, 0.6728, 0.9988], ["Ga", 0.8352, 0.1718, 0.0001], ["N", 0.1701, 0.6698, 0.0118], ["N", 0.3385, 0.0063, 0.0127], ["N", 0.1693, 0.1684, 0.0139], ["N", 0.336, 0.5006, 0.0123], ["N", 0.5011, 0.8364, 0.0147], ["N", 0.5018, 0.3389, 0.0128], ["N", 0.6717, 0.6714, 0.0139], ["N", 0.8363, 0.0055, 0.0145], ["N", 0.6691, 0.1705, 0.0141], ["N", 0.8368, 0.5047, 0.0135], ["N", 0.0041, 0.8389, 0.0129], ["N", 0.0002, 0.3354, 0.0147], ["Ga", 0.1678, 0.6675, 0.0535], ["Ga", 0.3343, 0.0007, 0.0537], ["Ga", 0.1671, 0.1666, 0.0547], ["Ga", 0.3338, 0.5008, 0.054], ["Ga", 0.4994, 0.8335, 0.0548], ["Ga", 0.4981, 0.3336, 0.0549], ["Ga", 0.6675, 0.6671, 0.0546], ["Ga", 0.8341, 0.0009, 0.0551], ["Ga", 0.6666, 0.1648, 0.0552], ["Ga", 0.8358, 0.5024, 0.0551], ["Ga", 0.001, 0.8341, 0.0542], ["Ga", 0.9996, 0.3335, 0.0549], ["N", 0.0, 0.5, 0.0678], ["N", 0.1667, 0.8333, 0.0678], ["N", 0.0, 0.0, 0.0678], ["N", 0.1667, 0.3333, 0.0678], ["N", 0.3333, 0.6667, 0.0678], ["N", 0.3333, 0.1667, 0.0678], ["N", 0.5, 0.5, 0.0678], ["N", 0.6667, 0.8333, 0.0678], ["N", 0.5, 0.0, 0.0678], ["N", 0.6667, 0.3333, 0.0678], ["N", 0.8333, 0.6667, 0.0678], ["N", 0.8333, 0.1667, 0.0678], ["Ga", 0.0, 0.5, 0.1088], ["Ga", 0.1667, 0.8333, 0.1088], ["Ga", 0.0, 0.0, 0.1088], ["Ga", 0.1667, 0.3333, 0.1088], ["Ga", 0.3333, 0.6667, 0.1088], ["Ga", 0.3333, 0.1667, 0.1088], ["Ga", 0.5, 0.5, 0.1088], ["Ga", 0.6667, 0.8333, 0.1088], ["Ga", 0.5, 0.0, 0.1088], ["Ga", 0.6667, 0.3333, 0.1088], ["Ga", 0.8333, 0.6667, 0.1088], ["Ga", 0.8333, 0.1667, 0.1088], ["N", 0.1667, 0.6667, 0.1223], ["N", 0.3333, 1.0, 0.1223], ["N", 0.1667, 0.1667, 0.1223], ["N", 0.3333, 0.5, 0.1223], ["N", 0.5, 0.8333, 0.1223], ["N", 0.5, 0.3333, 0.1223], ["N", 0.6667, 0.6667, 0.1223], ["N", 0.8333, 1.0, 0.1223], ["N", 0.6667, 0.1667, 0.1223], ["N", 0.8333, 0.5, 0.1223], ["N", 0.0, 0.8333, 0.1223], ["N", 1.0, 0.3333, 0.1223], ["Ga", 0.1667, 0.6667, 0.1633], ["Ga", 0.3333, 1.0, 0.1633], ["Ga", 0.1667, 0.1667, 0.1633], ["Ga", 0.3333, 0.5, 0.1633], ["Ga", 0.5, 0.8333, 0.1633], ["Ga", 0.5, 0.3333, 0.1633], ["Ga", 0.6667, 0.6667, 0.1633], ["Ga", 0.8333, 1.0, 0.1633], ["Ga", 0.6667, 0.1667, 0.1633], ["Ga", 0.8333, 0.5, 0.1633], ["Ga", 0.0, 0.8333, 0.1633], ["Ga", 1.0, 0.3333, 0.1633], ["N", 0.0, 0.5, 0.1767], ["N", 0.1667, 0.8333, 0.1767], ["N", 0.0, 0.0, 0.1767], ["N", 0.1667, 0.3333, 0.1767], ["N", 0.3333, 0.6667, 0.1767], ["N", 0.3333, 0.1667, 0.1767], ["N", 0.5, 0.5, 0.1767], ["N", 0.6667, 0.8333, 0.1767], ["N", 0.5, 0.0, 0.1767], ["N", 0.6667, 0.3333, 0.1767], ["N", 0.8333, 0.6667, 0.1767], ["N", 0.8333, 0.1667, 0.1767], ["Ga", 0.0, 0.5, 0.2177], ["Ga", 0.1667, 0.8333, 0.2177], ["Ga", 0.0, 0.0, 0.2177], ["Ga", 0.1667, 0.3333, 0.2177], ["Ga", 0.3333, 0.6667, 0.2177], ["Ga", 0.3333, 0.1667, 0.2177], ["Ga", 0.5, 0.5, 0.2177], ["Ga", 0.6667, 0.8333, 0.2177], ["Ga", 0.5, 0.0, 0.2177], ["Ga", 0.6667, 0.3333, 0.2177], ["Ga", 0.8333, 0.6667, 0.2177], ["Ga", 0.8333, 0.1667, 0.2177], ["N", 0.1667, 0.6667, 0.2311], ["N", 0.3333, 1.0, 0.2311], ["N", 0.1667, 0.1667, 0.2311], ["N", 0.3333, 0.5, 0.2311], ["N", 0.5, 0.8333, 0.2311], ["N", 0.5, 0.3333, 0.2311], ["N", 0.6667, 0.6667, 0.2311], ["N", 0.8333, 1.0, 0.2311], ["N", 0.6667, 0.1667, 0.2311], ["N", 0.8333, 0.5, 0.2311], ["N", 0.0, 0.8333, 0.2311], ["N", 1.0, 0.3333, 0.2311], ["H", 0.3333, 1.0, 0.2525], ["H", 0.1667, 0.1667, 0.2525], ["H", 0.3333, 0.5, 0.2525], ["H", 0.5, 0.8333, 0.2525], ["H", 0.6667, 0.6667, 0.2525], ["H", 0.6667, 0.1667, 0.2525], ["H", 0.8333, 0.5, 0.2525], ["H", 0.0, 0.8333, 0.2525], ["H", 1.0, 0.3333, 0.2525], ["N", 0.107, 0.2938, 0.6861], ["Mg", 0.6705, 0.6071, 0.6523], ["O", 0.8684, 0.3256, 0.8064], ["Mg", 0.7282, 0.7318, 0.8781], ["O", 0.4772, 0.0079, 0.7382], ["N", 0.9306, 0.4938, 0.8507], ["Mg", 0.5232, 0.6998, 0.934], ["Mg", 0.6346, 0.8987, 0.6983], ["O", 0.0004, 0.5907, 0.7952], ["O", 0.8187, 0.0566, 0.8128], ["O", 0.3252, 0.4442, 0.9172], ["O", 0.4081, 0.9359, 0.9032], ["N", 0.5699, 0.2337, 0.7158], ["Si", 0.6176, 0.3304, 0.8993], ["N", 0.3356, 0.2628, 0.7039], ["N", 0.4884, 0.9831, 0.6298], ["N", 0.3235, 0.998, 0.6907], ["O", 0.7398, 0.4885, 0.8145], ["O", 0.9616, 0.1578, 0.7594], ["Mg", 0.3161, 0.0125, 0.6463], ["Si", 0.3327, 0.5273, 0.8885], ["Si", 0.6929, 0.5718, 0.9423], ["O", 0.9377, 0.1796, 0.8605], ["N", 0.9406, 0.534, 0.9049], ["Si", 0.7998, 0.0614, 0.7498], ["O", 0.0988, 0.8298, 0.8217], ["O", 0.1689, 0.7574, 0.8767], ["O", 0.2803, 0.7608, 0.8023], ["O", 0.177, 0.5141, 0.8857], ["N", 0.57, 0.3997, 0.6703], ["Si", 0.6194, 0.4752, 0.8386], ["O", 0.1745, 0.0666, 0.6636], ["Mg", 0.5166, 0.7207, 0.8491], ["Mg", 0.8925, 0.8563, 0.7031], ["N", 0.8445, 0.6789, 0.9595], ["N", 0.951, 0.9507, 0.6297], ["Si", 0.1301, 0.7485, 0.7963], ["O", 0.6831, 0.9574, 0.9181], ["O", 0.4855, 0.0175, 0.8043], ["N", 0.5277, 0.9973, 0.9601], ["O", 0.2575, 0.2315, 0.8653], ["O", 0.0062, 0.1936, 0.9155], ["N", 0.3819, 0.5457, 0.696], ["Mg", 0.3309, 0.8146, 0.7542], ["O", 0.6811, 0.859, 0.9639], ["O", 0.2117, 0.0701, 0.7958], ["Si", 0.9907, 0.1762, 0.948], ["Si", 0.5616, 0.6149, 0.7092], ["Mg", 0.1947, 0.5017, 0.9434], ["Si", 0.4849, 0.0629, 0.7047], ["Mg", 0.1766, 0.0214, 0.9425], ["N", 0.4263, 0.8474, 0.8519], ["Si", 0.4369, 0.8629, 0.8169], ["O", 0.7321, 0.8971, 0.8599], ["N", 0.6396, 0.8279, 0.6278], ["Mg", 0.6858, 0.1562, 0.8058], ["O", 0.9799, 0.784, 0.6755], ["Mg", 0.4177, 0.3455, 0.9359], ["O", 0.6962, 0.9174, 0.7662], ["Mg", 0.1591, 0.7846, 0.6948], ["Mg", 0.6626, 0.1448, 0.6475], ["O", 0.6919, 0.1166, 0.8514], ["Si", 0.2734, 0.3693, 0.695], ["Mg", 0.8554, 0.298, 0.8682], ["N", 0.15, 0.022, 0.9014], ["N", 0.831, 0.1556, 0.9598], ["Si", 0.1132, 0.6121, 0.8956], ["Si", 0.5295, 0.3384, 0.638], ["N", 0.1738, 0.6246, 0.6708], ["Mg", 0.0722, 0.8699, 0.8677], ["Si", 0.8859, 0.4739, 0.8168], ["O", 0.3627, 0.669, 0.9604], ["O", 0.1236, 0.314, 0.9632], ["O", 0.7013, 0.2408, 0.9005], ["O", 0.7312, 0.1621, 0.7519], ["Mg", 0.6045, 0.0206, 0.8887], ["O", 0.5884, 0.7504, 0.7276], ["Si", 0.5254, 0.3516, 0.7044], ["Mg", 0.0269, 0.1561, 0.7202], ["Si", 0.9848, 0.8108, 0.6419], ["N", 0.575, 0.2673, 0.7755], ["O", 0.6941, 0.6875, 0.9193], ["Si", 0.674, 0.002, 0.9499], ["Si", 0.7977, 0.0525, 0.8466], ["O", 0.2942, 0.7424, 0.7156], ["Mg", 0.0169, 0.6627, 0.9442], ["O", 0.4431, 0.2332, 0.8996], ["O", 0.6013, 0.0502, 0.6857], ["Si", 0.3349, 0.8866, 0.873], ["N", 0.654, 0.4117, 0.9312], ["Mg", 0.3453, 0.8483, 0.9411], ["O", 0.6378, 0.631, 0.8429], ["Mg", 0.1034, 0.9676, 0.7608], ["Si", 0.3223, 0.6666, 0.6897], ["Si", 0.4811, 0.8287, 0.6378], ["O", 0.189, 0.6687, 0.9256], ["O", 0.1536, 0.8178, 0.7649], ["O", 0.3846, 0.1989, 0.6264], ["N", 0.5824, 0.4938, 0.7256], ["Si", 0.2939, 0.1247, 0.8831], ["O", 0.4661, 0.7863, 0.672], ["Si", 0.3113, 0.3445, 0.8378], ["Mg", 0.9978, 0.2378, 0.802], ["O", 0.3238, 0.187, 0.9607], ["Mg", 0.4164, 0.1668, 0.8033], ["O", 0.0347, 0.9968, 0.8445], ["O", 0.5452, 0.8049, 0.8107], ["O", 0.5419, 0.5325, 0.9601], ["O", 0.9979, 0.0295, 0.9594], ["Mg", 0.7526, 0.848, 0.8031], ["N", 0.1391, 0.8135, 0.6293], ["O", 0.1581, 0.3291, 0.6272], ["O", 0.5434, 0.4792, 0.6222], ["N", 0.4611, 0.3528, 0.8259], ["O", 0.6535, 0.3061, 0.6261], ["O", 0.9494, 0.9054, 0.7907], ["O", 0.1732, 0.8534, 0.9599], ["Mg", 0.0574, 0.1313, 0.8809], ["O", 0.3572, 0.4904, 0.8565], ["O", 0.8189, 0.0129, 0.7171], ["O", 0.4087, 0.7026, 0.7635], ["N", 0.0866, 0.0047, 0.7191], ["N", 0.6769, 0.4447, 0.8717], ["Si", 0.566, 0.7475, 0.7632], ["O", 0.6373, 0.6653, 0.7772], ["O", 0.4692, 0.6805, 0.8925], ["O", 0.9898, 0.4841, 0.9611], ["Mg", 0.8331, 0.8515, 0.943], ["Mg", 0.6117, 0.4717, 0.7714], ["O", 0.8435, 0.6763, 0.6278], ["O", 0.8911, 0.7126, 0.8742], ["Mg", 0.088, 0.4141, 0.6542], ["Si", 0.0732, 0.9645, 0.8142], ["O", 0.6871, 0.7199, 0.6857], ["Si", 0.8035, 0.9675, 0.6307], ["Si", 0.1729, 0.6718, 0.637], ["O", 0.0405, 0.5231, 0.6248], ["Mg", 0.8288, 0.3594, 0.9346], ["Si", 0.5916, 0.1834, 0.7491], ["O", 0.1838, 0.3088, 0.8176], ["N", 0.3289, 0.698, 0.6235], ["Si", 0.2246, 0.0799, 0.6963], ["Mg", 0.0872, 0.164, 0.6496], ["O", 0.3176, 0.0214, 0.861], ["Si", 0.862, 0.553, 0.8749], ["N", 0.833, 0.131, 0.6311]]}, "structure_after_r2scan": {"lattice_angstrom": [[9.567, 5.524, 0.0], [-9.567, 5.524, 0.0], [0.0, 0.0, 47.724]], "sites_fractional": [["Ga", 0.0005, 0.4986, 0.5867], ["Ga", 0.163, 0.8299, 0.5881], ["Ga", 0.9962, 0.9933, 0.588], ["Ga", 0.1651, 0.3334, 0.59], ["Ga", 0.3299, 0.6656, 0.5858], ["Ga", 0.3376, 0.1695, 0.5875], ["Ga", 0.5005, 0.4953, 0.5861], ["Ga", 0.6542, 0.8238, 0.5862], ["Ga", 0.4964, 0.9964, 0.5904], ["Ga", 0.666, 0.327, 0.587], ["Ga", 0.8297, 0.6627, 0.5885], ["Ga", 0.8334, 0.1647, 0.5903], ["N", 0.1628, 0.666, 0.5728], ["N", 0.3305, 0.9982, 0.5754], ["N", 0.1649, 0.1632, 0.5762], ["N", 0.333, 0.497, 0.5748], ["N", 0.4968, 0.8331, 0.5728], ["N", 0.5015, 0.33, 0.5727], ["N", 0.6662, 0.6645, 0.5741], ["N", 0.8299, 0.9952, 0.5751], ["N", 0.6663, 0.1608, 0.5751], ["N", 0.8314, 0.4976, 0.5752], ["N", 0.9965, 0.8292, 0.5745], ["N", 0.997, 0.3295, 0.5749], ["Ga", 0.1662, 0.6671, 0.5328], ["Ga", 0.3334, 0.9996, 0.5341], ["Ga", 0.1666, 0.1665, 0.5343], ["Ga", 0.3328, 0.4993, 0.5337], ["Ga", 0.4997, 0.8342, 0.5329], ["Ga", 0.5003, 0.3326, 0.5327], ["Ga", 0.6671, 0.6667, 0.5332], ["Ga", 0.8329, 0.0, 0.5338], ["Ga", 0.6666, 0.165, 0.5341], ["Ga", 0.8331, 0.4998, 0.5338], ["Ga", 0.9998, 0.8329, 0.5336], ["Ga", 0.9993, 0.3323, 0.534], ["N", 0.0, 0.5, 0.5201], ["N", 0.1667, 0.8333, 0.5201], ["N", 0.0, 0.0, 0.5201], ["N", 0.1667, 0.3333, 0.5201], ["N", 0.3333, 0.6667, 0.5201], ["N", 0.3333, 0.1667, 0.5201], ["N", 0.5, 0.5, 0.5201], ["N", 0.6667, 0.8333, 0.5201], ["N", 0.5, 0.0, 0.5201], ["N", 0.6667, 0.3333, 0.5201], ["N", 0.8333, 0.6667, 0.5201], ["N", 0.8333, 0.1667, 0.5201], ["Ga", 0.0, 0.5, 0.4791], ["Ga", 0.1667, 0.8333, 0.4791], ["Ga", 0.0, 0.0, 0.4791], ["Ga", 0.1667, 0.3333, 0.4791], ["Ga", 0.3333, 0.6667, 0.4791], ["Ga", 0.3333, 0.1667, 0.4791], ["Ga", 0.5, 0.5, 0.4791], ["Ga", 0.6667, 0.8333, 0.4791], ["Ga", 0.5, 0.0, 0.4791], ["Ga", 0.6667, 0.3333, 0.4791], ["Ga", 0.8333, 0.6667, 0.4791], ["Ga", 0.8333, 0.1667, 0.4791], ["N", 0.1667, 0.6667, 0.4657], ["N", 0.3333, 1.0, 0.4657], ["N", 0.1667, 0.1667, 0.4657], ["N", 0.3333, 0.5, 0.4657], ["N", 0.5, 0.8333, 0.4657], ["N", 0.5, 0.3333, 0.4657], ["N", 0.6667, 0.6667, 0.4657], ["N", 0.8333, 1.0, 0.4657], ["N", 0.6667, 0.1667, 0.4657], ["N", 0.8333, 0.5, 0.4657], ["N", 0.0, 0.8333, 0.4657], ["N", 1.0, 0.3333, 0.4657], ["Ga", 0.1667, 0.6667, 0.4247], ["Ga", 0.3333, 1.0, 0.4247], ["Ga", 0.1667, 0.1667, 0.4247], ["Ga", 0.3333, 0.5, 0.4247], ["Ga", 0.5, 0.8333, 0.4247], ["Ga", 0.5, 0.3333, 0.4247], ["Ga", 0.6667, 0.6667, 0.4247], ["Ga", 0.8333, 1.0, 0.4247], ["Ga", 0.6667, 0.1667, 0.4247], ["Ga", 0.8333, 0.5, 0.4247], ["Ga", 0.0, 0.8333, 0.4247], ["Ga", 1.0, 0.3333, 0.4247], ["N", 0.0, 0.5, 0.4112], ["N", 0.1667, 0.8333, 0.4112], ["N", 0.0, 0.0, 0.4112], ["N", 0.1667, 0.3333, 0.4112], ["N", 0.3333, 0.6667, 0.4112], ["N", 0.3333, 0.1667, 0.4112], ["N", 0.5, 0.5, 0.4112], ["N", 0.6667, 0.8333, 0.4112], ["N", 0.5, 0.0, 0.4112], ["N", 0.6667, 0.3333, 0.4112], ["N", 0.8333, 0.6667, 0.4112], ["N", 0.8333, 0.1667, 0.4112], ["Ga", 0.0, 0.5, 0.3702], ["Ga", 0.1667, 0.8333, 0.3702], ["Ga", 0.0, 0.0, 0.3702], ["Ga", 0.1667, 0.3333, 0.3702], ["Ga", 0.3333, 0.6667, 0.3702], ["Ga", 0.3333, 0.1667, 0.3702], ["Ga", 0.5, 0.5, 0.3702], ["Ga", 0.6667, 0.8333, 0.3702], ["Ga", 0.5, 0.0, 0.3702], ["Ga", 0.6667, 0.3333, 0.3702], ["Ga", 0.8333, 0.6667, 0.3702], ["Ga", 0.8333, 0.1667, 0.3702], ["N", 0.1667, 0.6667, 0.3568], ["N", 0.3333, 1.0, 0.3568], ["N", 0.1667, 0.1667, 0.3568], ["N", 0.3333, 0.5, 0.3568], ["N", 0.5, 0.8333, 0.3568], ["N", 0.5, 0.3333, 0.3568], ["N", 0.6667, 0.6667, 0.3568], ["N", 0.8333, 1.0, 0.3568], ["N", 0.6667, 0.1667, 0.3568], ["N", 0.8333, 0.5, 0.3568], ["N", 0.0, 0.8333, 0.3568], ["N", 1.0, 0.3333, 0.3568], ["H", 0.3333, 1.0, 0.3354], ["H", 0.1667, 0.1667, 0.3354], ["H", 0.3333, 0.5, 0.3354], ["H", 0.5, 0.8333, 0.3354], ["H", 0.6667, 0.6667, 0.3354], ["H", 0.6667, 0.1667, 0.3354], ["H", 0.8333, 0.5, 0.3354], ["H", 0.0, 0.8333, 0.3354], ["H", 1.0, 0.3333, 0.3354], ["Ga", 0.0005, 0.4981, 0.9993], ["Ga", 0.1717, 0.8403, 0.9988], ["Ga", 0.9994, 0.0038, 0.0008], ["Ga", 0.1645, 0.3316, 0.0016], ["Ga", 0.3407, 0.6711, 0.999], ["Ga", 0.3341, 0.1696, 0.9982], ["Ga", 0.5067, 0.5079, 0.9998], ["Ga", 0.6669, 0.8366, 0.003], ["Ga", 0.5036, 0.0017, 0.9974], ["Ga", 0.6681, 0.3358, 0.0061], ["Ga", 0.8374, 0.673, 0.9984], ["Ga", 0.8349, 0.1702, 0.9996], ["N", 0.1691, 0.6692, 0.012], ["N", 0.339, 0.0058, 0.0125], ["N", 0.1675, 0.167, 0.0138], ["N", 0.3353, 0.4991, 0.0126], ["N", 0.5, 0.8351, 0.0147], ["N", 0.501, 0.3373, 0.0128], ["N", 0.6709, 0.6703, 0.0142], ["N", 0.8358, 0.0045, 0.0146], ["N", 0.6689, 0.1696, 0.0137], ["N", 0.8359, 0.5042, 0.0133], ["N", 0.0035, 0.8385, 0.0129], ["N", 0.9994, 0.3345, 0.0145], ["Ga", 0.1675, 0.6675, 0.0533], ["Ga", 0.3345, 0.0006, 0.0534], ["Ga", 0.1667, 0.1664, 0.0544], ["Ga", 0.3336, 0.5005, 0.0539], ["Ga", 0.4992, 0.8335, 0.0546], ["Ga", 0.4982, 0.3335, 0.0546], ["Ga", 0.6676, 0.6672, 0.0545], ["Ga", 0.8342, 0.0009, 0.0548], ["Ga", 0.6666, 0.1649, 0.0547], ["Ga", 0.8354, 0.5022, 0.0546], ["Ga", 0.0008, 0.8342, 0.0539], ["Ga", 0.9994, 0.3334, 0.0546], ["N", 0.0, 0.5, 0.0678], ["N", 0.1667, 0.8333, 0.0678], ["N", 0.0, 0.0, 0.0678], ["N", 0.1667, 0.3333, 0.0678], ["N", 0.3333, 0.6667, 0.0678], ["N", 0.3333, 0.1667, 0.0678], ["N", 0.5, 0.5, 0.0678], ["N", 0.6667, 0.8333, 0.0678], ["N", 0.5, 0.0, 0.0678], ["N", 0.6667, 0.3333, 0.0678], ["N", 0.8333, 0.6667, 0.0678], ["N", 0.8333, 0.1667, 0.0678], ["Ga", 0.0, 0.5, 0.1088], ["Ga", 0.1667, 0.8333, 0.1088], ["Ga", 0.0, 0.0, 0.1088], ["Ga", 0.1667, 0.3333, 0.1088], ["Ga", 0.3333, 0.6667, 0.1088], ["Ga", 0.3333, 0.1667, 0.1088], ["Ga", 0.5, 0.5, 0.1088], ["Ga", 0.6667, 0.8333, 0.1088], ["Ga", 0.5, 0.0, 0.1088], ["Ga", 0.6667, 0.3333, 0.1088], ["Ga", 0.8333, 0.6667, 0.1088], ["Ga", 0.8333, 0.1667, 0.1088], ["N", 0.1667, 0.6667, 0.1223], ["N", 0.3333, 1.0, 0.1223], ["N", 0.1667, 0.1667, 0.1223], ["N", 0.3333, 0.5, 0.1223], ["N", 0.5, 0.8333, 0.1223], ["N", 0.5, 0.3333, 0.1223], ["N", 0.6667, 0.6667, 0.1223], ["N", 0.8333, 1.0, 0.1223], ["N", 0.6667, 0.1667, 0.1223], ["N", 0.8333, 0.5, 0.1223], ["N", 0.0, 0.8333, 0.1223], ["N", 1.0, 0.3333, 0.1223], ["Ga", 0.1667, 0.6667, 0.1633], ["Ga", 0.3333, 1.0, 0.1633], ["Ga", 0.1667, 0.1667, 0.1633], ["Ga", 0.3333, 0.5, 0.1633], ["Ga", 0.5, 0.8333, 0.1633], ["Ga", 0.5, 0.3333, 0.1633], ["Ga", 0.6667, 0.6667, 0.1633], ["Ga", 0.8333, 1.0, 0.1633], ["Ga", 0.6667, 0.1667, 0.1633], ["Ga", 0.8333, 0.5, 0.1633], ["Ga", 0.0, 0.8333, 0.1633], ["Ga", 1.0, 0.3333, 0.1633], ["N", 0.0, 0.5, 0.1767], ["N", 0.1667, 0.8333, 0.1767], ["N", 0.0, 0.0, 0.1767], ["N", 0.1667, 0.3333, 0.1767], ["N", 0.3333, 0.6667, 0.1767], ["N", 0.3333, 0.1667, 0.1767], ["N", 0.5, 0.5, 0.1767], ["N", 0.6667, 0.8333, 0.1767], ["N", 0.5, 0.0, 0.1767], ["N", 0.6667, 0.3333, 0.1767], ["N", 0.8333, 0.6667, 0.1767], ["N", 0.8333, 0.1667, 0.1767], ["Ga", 0.0, 0.5, 0.2177], ["Ga", 0.1667, 0.8333, 0.2177], ["Ga", 0.0, 0.0, 0.2177], ["Ga", 0.1667, 0.3333, 0.2177], ["Ga", 0.3333, 0.6667, 0.2177], ["Ga", 0.3333, 0.1667, 0.2177], ["Ga", 0.5, 0.5, 0.2177], ["Ga", 0.6667, 0.8333, 0.2177], ["Ga", 0.5, 0.0, 0.2177], ["Ga", 0.6667, 0.3333, 0.2177], ["Ga", 0.8333, 0.6667, 0.2177], ["Ga", 0.8333, 0.1667, 0.2177], ["N", 0.1667, 0.6667, 0.2311], ["N", 0.3333, 1.0, 0.2311], ["N", 0.1667, 0.1667, 0.2311], ["N", 0.3333, 0.5, 0.2311], ["N", 0.5, 0.8333, 0.2311], ["N", 0.5, 0.3333, 0.2311], ["N", 0.6667, 0.6667, 0.2311], ["N", 0.8333, 1.0, 0.2311], ["N", 0.6667, 0.1667, 0.2311], ["N", 0.8333, 0.5, 0.2311], ["N", 0.0, 0.8333, 0.2311], ["N", 1.0, 0.3333, 0.2311], ["H", 0.3333, 1.0, 0.2525], ["H", 0.1667, 0.1667, 0.2525], ["H", 0.3333, 0.5, 0.2525], ["H", 0.5, 0.8333, 0.2525], ["H", 0.6667, 0.6667, 0.2525], ["H", 0.6667, 0.1667, 0.2525], ["H", 0.8333, 0.5, 0.2525], ["H", 0.0, 0.8333, 0.2525], ["H", 1.0, 0.3333, 0.2525], ["N", 0.1021, 0.2911, 0.6862], ["Mg", 0.6704, 0.6021, 0.6541], ["O", 0.866, 0.3193, 0.806], ["Mg", 0.7179, 0.7206, 0.877], ["O", 0.4739, 0.0032, 0.7381], ["N", 0.925, 0.4846, 0.8512], ["Mg", 0.508, 0.6722, 0.9355], ["Mg", 0.6261, 0.895, 0.7003], ["O", 0.9928, 0.5858, 0.7955], ["O", 0.8285, 0.0431, 0.813], ["O", 0.339, 0.4574, 0.9178], ["O", 0.4133, 0.9204, 0.9016], ["N", 0.5638, 0.2308, 0.7164], ["Si", 0.617, 0.3269, 0.8996], ["N", 0.3306, 0.261, 0.7037], ["N", 0.4863, 0.9835, 0.6302], ["N", 0.3209, 0.9973, 0.6906], ["O", 0.7344, 0.4776, 0.8149], ["O", 0.957, 0.1521, 0.7598], ["Mg", 0.3137, 0.0119, 0.6467], ["Si", 0.3353, 0.5327, 0.8886], ["Si", 0.6922, 0.5693, 0.9423], ["O", 0.9232, 0.1665, 0.8621], ["N", 0.9415, 0.5421, 0.9051], ["Si", 0.7955, 0.0565, 0.75], ["O", 0.1007, 0.8276, 0.8217], ["O", 0.1699, 0.7568, 0.8756], ["O", 0.272, 0.7477, 0.8024], ["O", 0.1793, 0.5165, 0.8867], ["N", 0.5672, 0.3946, 0.6707], ["Si", 0.6155, 0.468, 0.8385], ["O", 0.1701, 0.0632, 0.6633], ["Mg", 0.4997, 0.6921, 0.8433], ["Mg", 0.8863, 0.8549, 0.7036], ["N", 0.8434, 0.6806, 0.9592], ["N", 0.9474, 0.9499, 0.6298], ["Si", 0.1249, 0.7416, 0.7963], ["O", 0.6959, 0.9489, 0.9186], ["O", 0.4737, 0.0069, 0.8027], ["N", 0.5276, 0.9939, 0.9594], ["O", 0.2563, 0.2273, 0.8657], ["O", 0.0165, 0.1922, 0.9157], ["N", 0.3766, 0.5439, 0.6966], ["Mg", 0.3268, 0.8087, 0.7542], ["O", 0.6765, 0.8538, 0.9646], ["O", 0.2078, 0.0683, 0.7956], ["Si", 0.9917, 0.1743, 0.9479], ["Si", 0.556, 0.6137, 0.7108], ["Mg", 0.1855, 0.5014, 0.9434], ["Si", 0.4815, 0.0611, 0.7049], ["Mg", 0.1727, 0.0203, 0.9421], ["N", 0.4224, 0.8339, 0.8504], ["Si", 0.4293, 0.8548, 0.8155], ["O", 0.7156, 0.8896, 0.8603], ["N", 0.637, 0.8295, 0.628], ["Mg", 0.6717, 0.1619, 0.8054], ["O", 0.9741, 0.7819, 0.6756], ["Mg", 0.4202, 0.3418, 0.9356], ["O", 0.6917, 0.9142, 0.7666], ["Mg", 0.1539, 0.7844, 0.6955], ["Mg", 0.661, 0.1449, 0.6484], ["O", 0.6834, 0.1096, 0.8469], ["Si", 0.2688, 0.3678, 0.6952], ["Mg", 0.8346, 0.2815, 0.8674], ["N", 0.1495, 0.0147, 0.9008], ["N", 0.8313, 0.1518, 0.9595], ["Si", 0.1123, 0.6145, 0.8954], ["Si", 0.5274, 0.3372, 0.6383], ["N", 0.1689, 0.6223, 0.671], ["Mg", 0.0688, 0.8637, 0.867], ["Si", 0.8825, 0.4665, 0.8172], ["O", 0.3563, 0.6614, 0.961], ["O", 0.1228, 0.3137, 0.9633], ["O", 0.7106, 0.2508, 0.9007], ["O", 0.7283, 0.1582, 0.7509], ["Mg", 0.5773, 0.9122, 0.8853], ["O", 0.5813, 0.7471, 0.7293], ["Si", 0.5202, 0.349, 0.7049], ["Mg", 0.0239, 0.1538, 0.7208], ["Si", 0.9825, 0.8112, 0.6422], ["N", 0.574, 0.2599, 0.7764], ["O", 0.6858, 0.6782, 0.9189], ["Si", 0.6741, 0.9974, 0.9493], ["Si", 0.7895, 0.046, 0.8455], ["O", 0.2898, 0.7421, 0.7154], ["Mg", 0.0163, 0.6659, 0.9436], ["O", 0.4416, 0.2286, 0.9001], ["O", 0.599, 0.0488, 0.686], ["Si", 0.3369, 0.8838, 0.8716], ["N", 0.6494, 0.4074, 0.932], ["Mg", 0.345, 0.8504, 0.9399], ["O", 0.6348, 0.6251, 0.8412], ["Mg", 0.1035, 0.9633, 0.7603], ["Si", 0.3173, 0.6642, 0.69], ["Si", 0.4783, 0.8288, 0.6384], ["O", 0.1884, 0.6714, 0.9255], ["O", 0.151, 0.8124, 0.765], ["O", 0.3825, 0.1986, 0.6263], ["N", 0.575, 0.4893, 0.7262], ["Si", 0.2946, 0.12, 0.883], ["O", 0.4615, 0.7849, 0.6724], ["Si", 0.3075, 0.3386, 0.8382], ["Mg", 0.9943, 0.2315, 0.8018], ["O", 0.3199, 0.186, 0.9608], ["Mg", 0.4094, 0.1618, 0.803], ["O", 0.0318, 0.9912, 0.844], ["O", 0.5359, 0.7944, 0.8069], ["O", 0.5417, 0.5306, 0.9608], ["O", 0.996, 0.027, 0.9596], ["Mg", 0.76, 0.8421, 0.8015], ["N", 0.1357, 0.8124, 0.6294], ["O", 0.1549, 0.3286, 0.6275], ["O", 0.5432, 0.4797, 0.6227], ["N", 0.4563, 0.3477, 0.8259], ["O", 0.6515, 0.3055, 0.6261], ["O", 0.95, 0.8932, 0.7897], ["O", 0.1736, 0.8551, 0.9601], ["Mg", 0.0531, 0.124, 0.8801], ["O", 0.3566, 0.4877, 0.8571], ["O", 0.8152, 0.0072, 0.7173], ["O", 0.3935, 0.6856, 0.763], ["N", 0.0839, 0.0017, 0.7189], ["N", 0.6717, 0.4432, 0.8721], ["Si", 0.5542, 0.7429, 0.7665], ["O", 0.631, 0.6597, 0.7781], ["O", 0.4728, 0.6882, 0.892], ["O", 0.9905, 0.485, 0.961], ["Mg", 0.8226, 0.8529, 0.9405], ["Mg", 0.6058, 0.4656, 0.7722], ["O", 0.8411, 0.6762, 0.628], ["O", 0.8855, 0.7087, 0.873], ["Mg", 0.0815, 0.4116, 0.6548], ["Si", 0.0711, 0.9588, 0.8137], ["O", 0.6817, 0.7161, 0.6869], ["Si", 0.8012, 0.968, 0.6309], ["Si", 0.1697, 0.6707, 0.6373], ["O", 0.0379, 0.5226, 0.6248], ["Mg", 0.8303, 0.3639, 0.9333], ["Si", 0.5883, 0.1787, 0.7492], ["O", 0.1798, 0.3071, 0.8186], ["N", 0.3263, 0.6985, 0.6238], ["Si", 0.2212, 0.0782, 0.6961], ["Mg", 0.0846, 0.1638, 0.6502], ["O", 0.3243, 0.0213, 0.8607], ["Si", 0.8585, 0.5494, 0.8747], ["N", 0.8313, 0.1315, 0.6311]]}, "definitions": "The barrier for holes is the channel's valence edge less the insulator's, and that for electrons is the insulator's conduction edge less the channel's. By our own rule, the glass's valence edge passes over one filled level for every 20 anions, which in oxides usually puts it 0.2 to 0.7 eV under the highest, and with nitrogen can put it further. Its conduction edge passes over up to as many empty levels that are spread over fewer than ten atoms.", "run_times": ["r²SCAN and HSE06 on the channel's crystal (4 atoms): 11 s on 16 vCPUs (Intel Xeon).", "melt, quench and vibrations of the glass with PET-MAD, 6 runs (129 atoms): 1,989 to 4,084 s each on 4 vCPUs (AMD EPYC).", "r²SCAN relaxation of the glass in the DFT code, 6 runs (129 atoms): 101 to 520 s each on 16 vCPUs (AMD EPYC, Intel Xeon).", "levels of the glass in the DFT code, once with HSE06 and twice with dielectric-dependent PBE0, 6 runs (129 atoms): 189 to 385 s each on 16 vCPUs (AMD EPYC, Intel Xeon).", "melt and quench of the insulator on the channel with PET-MAD, 10 runs (314 atoms): 998 to 2,123 s each on 16 vCPUs (AMD EPYC, Intel Xeon).", "r²SCAN relaxation of the stack in the DFT code, 10 runs (404 atoms): 343 to 2,618 s each on 16 vCPUs (AMD EPYC, Intel Xeon)."]}